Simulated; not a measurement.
{"film": "amorphous In–Ga–Zn oxide (In:Ga:Zn = 1:3:2)", "defect": "one added H", "method": "Plane-wave PAW DFT in VASP 6.6.1, with the potentials In_d, Ga_d_GW, Zn, O and H, at 450 eV, in a periodic amorphous cell of about 72 metal atoms, made self-consistent at the one k-point (¼, ¼, ¼). Each run begins with a rough one in PBEsol, which in a charged cell gives a BRMIX warning, as it starts from neutral atoms. Every run is a single point at a structure that r²SCAN relaxed in our DFT code, in a cell that a learned potential had quenched. A defect's structure is a minimum from a search about one site. It needn't be the lowest there, nor its charge the stable one. The cell has one defect for about 100 O, and a uniform background cancels any charge. Its O are matched to the perfect film's by the least movement, which also names any vacant site, and a distance from the defect is from the nearest of that site and its H. r²SCAN and LAK are meta-GGAs, and HSE06 is a screened hybrid. A quadrupole coupling, as NMR sees it, is C_Q = eQV_zz/h, where V_zz is the largest principal value in size of the electric field gradient at the nucleus, with the atoms at rest and no spin. η is that tensor's asymmetry, from 0 to 1, and near 1 the sign of C_Q means little. Q is 2.85783 for ²H, −25.58 for ¹⁷O, 772 for ¹¹⁵In, 107 for ⁷¹Ga and 122 for ⁶⁷Zn, in mb (Pyykkö, Mol. Phys. 116, 1328, 2018), the last good to 8%. The cores are frozen, so their polarisation is left out. The atoms described are any H, any hydroxyl's O, the nearest metal to any H on metal and, where electrons are trapped, the nearby metal or pair of metals whose spheres gain most s electrons in r²SCAN. Beside an H, those must also match the metals that hold the electrons in our DFT code. If that leaves no O or no metal, the most changed one is added, which is that within 4 Å whose 1s level the defect moves most, up or down. In, Ga and Zn count as bonded to O within 2.65, 2.35 and 2.5 Å, and to H within 2.45, 2.2 and 2.25, and H to O within 1.3.", "film's_making": "The film is modelled by 8 cubic, periodic and stoichiometric cells of 168 atoms, with no surface and no hydrogen of their own. A learned potential cooled each from a melt, at 10 K/ps from 1,900 to 700 K, at no pressure. r²SCAN relaxed the cells to zero pressure, though a cube keeps a shear stress of about 1 GPa, and aged them: it put a vacancy (neutral, and +2) or a proton at each O, or a hydride beside each metal atom, relaxed, undid that and relaxed again, and kept any form that was over 0.04 eV lower with no O–O or metal–metal bond. A wider search can still find lower ones. A sputtered or ALD film isn't made so, and its structure may differ.", "known_errors": "Against PySCF's r²SCAN with all electrons in 11 small molecules, the gradients at In, Ga and Zn were on average 10 to 12% too small with the usual potentials, and 2 to 4% with semicore ones, which free the next s and p shells. With either they were about 4% too small at O, and 3% too large at H. In four cells of amorphous InGaZnO₄, semicore potentials raised In's by 10%, Ga's by 9% and Zn's by 4%. No value here is corrected for that. In five defects' cells with the usual potentials, a cutoff of 600 eV or four k-points moved an element's in r²SCAN by under 1% on average. No larger cell was tried, and no second code has repeated a film.", "lab_check": "Against seven measured couplings of Zn, Ga and O in crystalline oxides and hydroxides, r²SCAN's median miss was 20%, which misses our bar of 15%, LAK's 20% and HSE06's 18%. r²SCAN's were 20 to 26% too small at three Ga, 43% at the one Zn, and up to 17% too large at three O. With semicore potentials, which we tried afterwards, its median miss was 18%. We found none at In or H, or in a film.", "series": "Quadrupole couplings: added H atoms in amorphous In–Ga–Zn oxide (In:Ga:Zn = 1:3:2)", "cell": {"name": "cell 3, site 142", "atoms_with_no_defect": "In12 Ga36 Zn24 O96", "side_Å": 12.78, "film's_density_g/cm³": 5.48}, "charge": "−1", "hydrogen_is": "H on metal", "atoms_within_4_Å_of_the_defect_or_described_below,_by_their_numbers_in_this_cell,_xyz_in_Å": "H 168: 0.00 0.00 0.00; In 9: -1.34 -0.42 -1.00; Zn 71: 0.98 0.85 1.41; Ga 31: 1.01 -2.04 0.05; O 83: 1.09 -1.14 1.69; O 152: 1.33 -1.41 -1.73; O 147: 0.36 2.52 0.53; O 137: 0.54 1.44 -2.34; Ga 14: -0.31 2.60 -1.14; O 129: -1.95 1.69 -1.28; O 115: -0.63 -2.85 -0.11; O 142: -2.89 -0.95 0.25; O 93: 2.96 0.43 1.00; O 153: -1.66 1.40 2.36; In 10: 2.44 0.40 -2.13; O 95: -1.72 -0.43 -3.03; Ga 36: 3.02 -1.26 1.95; In 11: -3.29 0.00 2.11; O 88: 2.64 -2.89 0.39; Ga 41: -0.34 0.73 -3.89; O 86: 1.68 2.05 2.97; O 125: -1.84 -1.01 3.40", "about_this_form": ["This form came from a search for H on metal, which usually isn't the lowest at this charge: in r²SCAN a hydroxyl beside a metal–metal bond is often lower."], "nuclei": [{"nucleus": "²H of atom 168", "is": "an H on metal", "neighbours_(and_how_many_O_each_metal_has)": "In at 1.73 Å (3 O), Zn at 1.91 Å (4 O); nearest O at 2.31 and 2.60 Å", "C_Q_MHz": {"r²SCAN": 0.073, "LAK": 0.076, "HSE06": 0.075}, "η": {"r²SCAN": 0.21, "LAK": 0.21, "HSE06": 0.2}}, {"nucleus": "¹⁷O of atom 88", "is": "the most changed O within 4 Å", "neighbours_(and_how_many_O_each_metal_has)": "Ga at 1.86 Å (4 O), Ga at 1.91 Å (4 O), Zn at 1.98 Å (4 O), Ga at 2.29 Å (6 O)", "from_the_defect_Å": 3.93, "in_the_perfect_film": "Ga at 1.85 Å (4 O), Ga at 1.95 Å (4 O), Ga at 2.11 Å (5 O), Zn at 2.12 Å (4 O)", "moved_from_there_Å": 0.17, "in_the_perfect_film_in_r²SCAN": {"C_Q_MHz": 2.69, "η": 0.68}, "C_Q_MHz": {"r²SCAN": 3.41, "LAK": 3.25, "HSE06": 3.51}, "η": {"r²SCAN": 0.3, "LAK": 0.34, "HSE06": 0.29}}, {"nucleus": "¹¹⁵In of atom 9", "is": "the nearest metal to an H on metal", "neighbours": "O at 2.05, 2.06 and 2.21 Å; H at 1.73 Å; nearest metal Ga at 3.05 Å", "from_the_defect_Å": 1.73, "in_the_perfect_film": "O at 2.06, 2.07, 2.10, 2.13 and 2.55 Å; nearest metal Ga at 2.93 Å", "moved_from_there_Å": 0.19, "in_the_perfect_film_in_r²SCAN": {"C_Q_MHz": 244, "η": 0.97}, "C_Q_MHz": {"r²SCAN": 380, "LAK": 377, "HSE06": 400}, "η": {"r²SCAN": 0.86, "LAK": 0.86, "HSE06": 0.86}}], "other_atoms_within_4_Å": {"columns": "the atom (and its neighbours), its distance from the defect in Å, C_Q in MHz in the perfect film in r²SCAN, the same here in r²SCAN, LAK and HSE06, and η here in r²SCAN", "rows": ["Zn 71 (4 O and 1 H, was 4 O) 1.91 32.6 -22.3 -22.8 -23.6 0.78", "Ga 31 (4 O) 2.28 -13.7 21.5 21.6 22.2 0.48", "O 83 (Ga2Zn, was InGaZn) 2.31 5.97 3.44 3.24 3.54 0.76", "O 152 (InGa2) 2.60 4.91 5.60 5.30 5.80 0.34", "O 147 (GaZn2) 2.60 -3.58 3.91 3.63 4.08 0.89", "O 137 (InGa2, was In2Ga2) 2.80 3.89 5.52 5.23 5.66 0.39", "Ga 14 (4 O) 2.86 17.7 13.4 13.6 14.0 0.73", "O 129 (InGa2) 2.88 3.54 3.29 3.03 3.50 0.26", "O 115 (In2Ga) 2.92 3.99 3.05 2.84 3.20 0.87", "O 142 (In2GaZn) 3.05 4.70 4.26 4.02 4.45 0.32", "O 93 (In2GaZn) 3.16 3.72 1.75 1.65 1.80 0.65", "O 153 (InGaZn) 3.21 4.77 4.48 4.24 4.65 0.32", "In 10 (5 O) 3.26 136 153 151 162 0.73", "O 95 (In2GaZn) 3.51 -2.54 -2.78 -2.67 -2.88 0.27", "Ga 36 (6 O, was 4 O) 3.80 -28.3 26.1 26.5 26.7 0.76", "In 11 (5 O) 3.90 183 -195 -195 -210 0.92", "Ga 41 (5 O) 3.97 -7.0 -7.8 -7.9 -8.1 0.73", "O 86 (InGaZn3) 3.98 1.69 1.78 1.73 1.84 0.35", "O 125 (InGa2) 4.00 4.54 4.85 4.55 4.98 0.34"]}, "run_times": ["r²SCAN ground state, with core levels and field gradients, in VASP, 2 runs (168 to 169 atoms): 757 to 801 s each on 16 vCPUs (AMD EPYC, Intel Xeon).", "LAK ground state, with core levels and field gradients, in VASP (169 atoms): 548 s on 16 vCPUs (AMD EPYC).", "HSE06 ground state, with core levels and field gradients, in VASP (169 atoms): 3,533 s on 16 vCPUs (AMD EPYC)."]}